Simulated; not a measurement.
{"reaction": "[Sb(OH)₃] + HF ⇌ [SbF(OH)₂(H₂O)]", "what": "Exchange of hydroxide, oxide or water for HF, to give Sb(III) with 1 × fluoride, at a net charge of 0", "ligand": {"name": "fluoride", "as_a_neutral_molecule": "HF", "SMILES_without_its_movable_protons,_and_with_its_donors_numbered": "[F-:1]"}, "about": "An equilibrium in water at 25 °C and infinite dilution, of the sort that decides what wet etches, cleans and polishes dissolve and keep in solution. A complex here has one central atom, and is given in its lowest form found, with whatever number of bound waters that has. Ions and ligands are crossed to fill series, so many of these species would really precipitate, polymerise or react further, or form too slowly to be seen, and none of that is considered.", "series": ["Exchange of hydroxide, oxide or water for HF, to give M(III) with 1 × fluoride, at a net charge of 0", "Exchange of hydroxide, oxide or water for L, with a charge of 0, to give Sb(III) with 1 × L, at a net charge of 0", "Exchange of hydroxide, oxide or water for HF, to give Sb(III) with n × fluoride, at a net charge of 0", "Exchange of hydroxide, oxide or water for HF, to give Sb(III) with 1 × fluoride, at a net charge of q"], "method": {"solvent": "There are two models of the water, both inside a continuum. The fuller one gives each solute 12 explicit outer waters, beyond any that are bound to its centre. The other has no outer waters. The continuum has no hydrogen bonds, and hydrates small or highly charged ions too weakly, so without outer waters a reaction that neutralises charge is often too favourable by many powers of ten.", "structures": "The learned potential OrbMol-v2, with a cheap continuum and corrections from DFT, searched the number of bound waters, the donors, the protons' places, the shape and the conformation. The lowest forms were then relaxed in B3LYP-D4 by PySCF, in C-PCM water with SMD's radii, with def2-SVP on H to F, def2-TZVP on heavier atoms (less the main groups' f functions), and diffuse functions on N, chalcogens and halogens. They were ranked by their free energy in ωB97M-V, the main method, less 8 kJ/mol for each bound water, which is our estimate of its gain from outer waters. The lowest was given outer waters, as were any close second and any likely form with one or two more bound waters, which may last only among outer ones. The lowest of those was then taken, by that method and the potential's vibrations, or by DFT's own where those were in doubt. It's used in every method. The model with no outer waters uses the form from which that cluster was begun, which needn't be its own lowest. Except under its clusters, a species is described below as it is with no outer waters.", "outer_waters": "The learned potential searched about 250 arrangements of the outer waters on that form, and B3LYP-D4 relaxed the whole of the likeliest cluster in which the solute keeps its protons and ligands. Its vibrations are from one-sided differences of DFT's forces, less the potential's estimate of their anharmonic error. A solute X has the chemical potential of X(H₂O)₁₂, less that of (H₂O)₁₂ at a twelfth of the liquid's concentration. One minimum so stands for the liquid's many arrangements. Bound waters may come off as it relaxes, which leaves more than 12 outer ones, and those further ones are subtracted at water's own chemical potential. The solute's conformation isn't searched again among the waters, so it may keep an inner hydrogen bond that they would really open. A free ligand, or an ion with only water's ligands, usually has the mean of two or three independent searches. Any CCSD(T) value with outer waters is ωB97M-V's, plus what CCSD(T) changes in the reaction without them, in which each proton is for this counted as H₃O⁺ less H₂O. There is none if a species has another form among the waters.", "free_energies": "All methods share the terms for nuclear motion: a rigid rotor with B3LYP-D4's unscaled harmonic vibrations, from differences of its forces, with Grimme's free-rotor entropy for modes under about 100 cm⁻¹. Small imaginary wavenumbers, which waters' nearly free turns often give, count as real. The terms include the spin's multiplicity and the symmetry number, which for a complex and its clusters is that of its donors on the nearest ideal polyhedron, halved if it's chiral and its ligand isn't. A linear complex has the whole molecule's, if that is larger. Other forms, conformers and orbital degeneracy aren't counted. Solutes are at 1 mol/L, and water is the pure liquid.", "energies": "Final energies are single points by PySCF, in the def2-TZVPD basis with density fitting, in SMD's continuum of water at 25 °C, with SMD18's radii for Br and I and at least 2 Å for each metal. Elements past Kr have def2's scalar-relativistic core potentials, and there is no other relativity, no spin–orbit coupling and no counterpoise correction. The second continuum is C-PCM, with 1.2 times the van der Waals radii (1.32 Å for H, and at least 2.4 Å for metals) and no surface tensions. The values in a vacuum are on the same structures. There most ions with two or more negative charges don't bind their last electrons, which only the basis holds in. CCSD(T) is a composite estimate of its basis limit in a vacuum, with ωB97M-V's solvation energy added: Hartree–Fock in quadruple zeta, MP2's correlation extrapolated from triple and quadruple zeta (both by PySCF), and Psi4's DLPNO-CCSD(T) less its local MP2 in triple zeta, with its normal cut-offs, but for a tight one on pairs and looser ones on triples. The bases are jun-cc-pV(n+d)Z for H, B to F and Al to Cl, cc-pwCVnZ for the d block, and aug-cc-pwCVnZ less its highest diffuse shell for the heavier p block, with core potentials from Cu on. The d block's outer cores and the heavier p block's d shells are correlated, and other cores are frozen. On 14 small reactions of ours, the local approximation was 0.014 eV (0.6% of their mean size) from canonical CCSD(T) on average, and at most 0.04 eV (3%), and bound every complex a little too weakly.", "water": "With outer waters, a water molecule's chemical potential is the step from (H₂O)₁₂ to (H₂O)₁₃, by the means of about 16 searches of each. Without them, it's that of one molecule in the continuum, at 55.34 mol/L.", "properties": "Charges, spins and Wiberg's bond orders are of ωB97M-V's orbitals in SMD, in intrinsic atomic orbitals that are built on the free atoms' Hartree–Fock orbitals. The frontier levels are that calculation's too, where the lowest empty one is often a diffuse state, and the dipole is about the centre of mass.", "tests": "Of 464 species that were searched again with twice the starts, 13 came out over 14 kJ/mol lower with outer waters, which is 2.5 powers of ten in a constant, and 13 as much higher. The largest fall was 25 kJ/mol. Of 925 searches of outer waters on ions that had several, 1 ended over 25 kJ/mol above their middle one, or the lower of two. Such a stray is left out, but wouldn't be noticed in a complex with a ligand, which nearly always has only one. In 189 reactions with no outer waters, ωB97M-V/def2-QZVPPD was 2.9 kJ/mol from the main method on average (4.2% of their free energies' mean size). In 189 reactions with no outer waters, ωB97M-V by Psi4 was 0.9 kJ/mol from the main method on average (1.3% of their free energies' mean size).", "runs": "The runs below include those on rival forms, whose warnings needn't apply to the forms that are used."}, "results": [{"model": "with 12 outer waters", "equation": "[Sb(OH)₃] + HF ⇌ [SbF(OH)₂(H₂O)]", "known_error": "We found too few measured constants of this sort to check it. As a rough guide, this is the check of our binding constants. Against 553 binding constants that were measured, or follow from measured constants, ωB97M-V's values with 12 outer waters were 2.5 powers of ten off on average (50% of their mean size), with a mean error of +1.8.", "scatter": "Independent searches of one solute's outer waters scatter by about 6 kJ/mol, which here is a standard deviation of about 1.4 in the value.", "log₁₀ K of exchange": {"ωB97M-V": 4.0, "PBE0-D3(BJ)": 1.9, "r²SCAN-D4": 2.2, "CCSD(T)": 2.3}, "agreement": "The 4 methods agree in sign, and span 2.1, or 52% of ωB97M-V's value. They share the structures and the model of the water, whose errors aren't in that spread."}, {"model": "with no outer waters", "equation": "[Sb(OH)₃] + HF ⇌ [SbF(OH)₂(H₂O)]", "known_error": "We found too few measured constants of this sort to check it. As a rough guide, this is the check of our binding constants. Against 553 binding constants that were measured, or follow from measured constants, ωB97M-V's values with no outer waters were 9.3 powers of ten off on average (185% of their mean size), with a mean error of +9.3.", "log₁₀ K of exchange": {"ωB97M-V": 5.3, "PBE0-D3(BJ)": 4.8, "r²SCAN-D4": 5.7, "LC-ωPBE-D3(BJ)": 5.2, "CCSD(T)": 3.6}, "agreement": "The 5 methods agree in sign, and span 2.1, or 40% of ωB97M-V's value. They share the structures and the model of the water, whose errors aren't in that spread.", "in_another_continuum": {"ωB97M-V in C-PCM": 6.0}}], "free_energy's_parts_kJ_per_mol": {"ωB97M-V energy in a vacuum": -58.3, "ωB97M-V SMD solvation": -6.8, "B3LYP-D4 nuclear motion, with spin and symmetry": 34.8, "total with no outer waters": -30.2, "ωB97M-V change to the model with outer waters": 7.4, "total with 12 outer waters": -22.8}, "species": [{"species": "[Sb(OH)₃]", "spin": "singlet", "coordination_number": 3, "shape": "trigonal pyramidal", "bonds_to_the_centre": [{"donor": "OH", "B3LYP-D4_lengths_Å": [2.009, 2.013, 2.023], "ωB97M-V_bond_orders": [0.71, 0.71, 0.69]}], "ωB97M-V_charges_e": {"Sb": 1.64, "OH, on average": -0.55}, "most_positive_proton": {"on": "O", "ωB97M-V_charge_e": 0.399, "B3LYP-D4_bond_length_Å": 0.972}, "ωB97M-V_levels_eV": {"highest filled": -9.893, "lowest empty": 0.822}, "ωB97M-V_dipole_D": 8.41, "ωB97M-V_SMD_solvation_energy_kJ_per_mol": -112.7, "CCSD_T1_diagnostic": 0.017, "B3LYP-D4_zero_point_energy_kJ_per_mol": 98.9, "B3LYP-D4_symmetric_stretch_of_the_bonds_to_the_centre_cm⁻¹": 568, "symmetry_number": 3, "searched": {"relaxations by the learned potential": 264, "constitutions ranked by DFT": 8, "forms that DFT began to relax": 7}, "other_forms": [{"form": "[Sb(OH)₃(H₂O)]", "spin": "singlet", "shape": "seesaw", "donors": {"OH": 3, "H₂O": 1}, "free_energy_above_it_with_no_outer_waters_kJ_per_mol": {"ωB97M-V": 10.8, "PBE0-D3(BJ)": 11.5, "r²SCAN-D4": 9.5, "LC-ωPBE-D3(BJ)": 12.9}}], "forms_compared_with_outer_waters": {"about": "Each is from its own search, and as DFT left it. Their free energies are by ωB97M-V and the learned potential's vibrations, and are unsure by about 10 kJ/mol. ", "forms": [{"form": "[Sb(OH)₃]", "spin": "singlet", "shape": "trigonal pyramidal", "donors": {"OH": 3}, "free_energy_kJ_per_mol": 0}, {"form": "[Sb(OH)₃(H₂O)]", "spin": "singlet", "shape": "seesaw", "donors": {"OH": 3, "H₂O": 1}, "free_energy_kJ_per_mol": 4}]}, "its_clusters_with_outer_waters": [{"hydrogen_bonds_given_to_the_outer_waters": 3, "hydrogen_bonds_taken_from_them": 4, "ωB97M-V_charge_on_them_e": -0.1, "B3LYP-D4_bonds_to_the_centre_Å": {"OH": [2.003, 2.014, 2.031]}, "ωB97M-V_chemical_potential_less_that_with_no_outer_waters_kJ_per_mol": 12.0}, {"hydrogen_bonds_given_to_the_outer_waters": 3, "hydrogen_bonds_taken_from_them": 4, "ωB97M-V_charge_on_them_e": -0.09, "B3LYP-D4_bonds_to_the_centre_Å": {"OH": [2.003, 2.004, 2.029]}, "ωB97M-V_chemical_potential_less_that_with_no_outer_waters_kJ_per_mol": 17.4}]}, {"species": "HF", "spin": "singlet", "most_positive_proton": {"on": "F", "ωB97M-V_charge_e": 0.511, "B3LYP-D4_bond_length_Å": 0.936}, "ωB97M-V_most_negative_donor's_charge_e": -0.51, "ωB97M-V_levels_eV": {"highest filled": -14.327, "lowest empty": 2.126}, "ωB97M-V_dipole_D": 2.17, "ωB97M-V_SMD_solvation_energy_kJ_per_mol": -17.9, "CCSD_T1_diagnostic": 0.01, "B3LYP-D4_zero_point_energy_kJ_per_mol": 23.4, "symmetry_number": 1, "searched": {"relaxations by the learned potential": 88, "constitutions ranked by DFT": 1, "forms that DFT began to relax": 1}, "its_clusters_with_outer_waters": [{"hydrogen_bonds_given_to_the_outer_waters": 1, "hydrogen_bonds_taken_from_them": 2, "ωB97M-V_charge_on_them_e": 0.17, "ωB97M-V_chemical_potential_less_that_with_no_outer_waters_kJ_per_mol": -12.1}, {"hydrogen_bonds_given_to_the_outer_waters": 1, "hydrogen_bonds_taken_from_them": 1, "ωB97M-V_charge_on_them_e": 0.16, "ωB97M-V_chemical_potential_less_that_with_no_outer_waters_kJ_per_mol": -9.1}, {"hydrogen_bonds_given_to_the_outer_waters": 1, "hydrogen_bonds_taken_from_them": 2, "ωB97M-V_charge_on_them_e": 0.17, "ωB97M-V_chemical_potential_less_that_with_no_outer_waters_kJ_per_mol": -8.6}]}, {"species": "[SbF(OH)₂(H₂O)]", "spin": "singlet", "coordination_number": 4, "shape": "seesaw", "opposite_each_other": ["F and H₂O"], "bonds_to_the_centre": [{"donor": "F", "B3LYP-D4_lengths_Å": [2.021], "ωB97M-V_bond_orders": [0.5]}, {"donor": "OH", "B3LYP-D4_lengths_Å": [2.015, 2.015], "ωB97M-V_bond_orders": [0.7, 0.7]}, {"donor": "H₂O", "B3LYP-D4_lengths_Å": [2.61], "ωB97M-V_bond_orders": [0.16]}], "ωB97M-V_charges_e": {"Sb": 1.68, "F": -0.69, "OH, on average": -0.54, "H₂O": 0.1}, "most_positive_proton": {"on": "O", "ωB97M-V_charge_e": 0.426, "B3LYP-D4_bond_length_Å": 0.971}, "ωB97M-V_levels_eV": {"highest filled": -10.003, "lowest empty": 0.866}, "ωB97M-V_dipole_D": 11.76, "ωB97M-V_SMD_solvation_energy_kJ_per_mol": -137.4, "CCSD_T1_diagnostic": 0.0157, "B3LYP-D4_zero_point_energy_kJ_per_mol": 132.7, "symmetry_number": 1, "searched": {"relaxations by the learned potential": 264, "constitutions ranked by DFT": 6, "forms that DFT began to relax": 9}, "other_forms": [{"form": "[SbF(OH)₂]", "spin": "singlet", "shape": "trigonal pyramidal", "donors": {"F": 1, "OH": 2}, "free_energy_above_it_with_no_outer_waters_kJ_per_mol": {"ωB97M-V": -7.7, "PBE0-D3(BJ)": -8.3, "r²SCAN-D4": -5.8, "LC-ωPBE-D3(BJ)": -9.9}}, {"form": "[SbF(OH)₂(H₂O)₂]", "spin": "singlet", "shape": "square pyramidal", "donors": {"F": 1, "OH": 2, "H₂O": 2}, "free_energy_above_it_with_no_outer_waters_kJ_per_mol": {"ωB97M-V": 10.4, "PBE0-D3(BJ)": 11.0, "r²SCAN-D4": 10.0, "LC-ωPBE-D3(BJ)": 12.6}}], "B3LYP-D4_harmonic_wavenumbers_cm⁻¹": "71 102 106 126 148 170 212 238 244 360 431 466 518 557 865 883 1567 3746 3771 3773 3826", "B3LYP-D4_atoms_Å": "Sb 0.000 0.000 0.000; F -1.008 -1.625 0.652; O -1.055 1.001 1.394; O 1.468 2.159 -0.003; O 1.442 -0.576 1.285; H 2.294 -0.167 1.061; H 1.567 2.523 0.892; H -0.994 1.960 1.251; H 1.048 2.869 -0.516", "forms_compared_with_outer_waters": {"about": "Each is from its own search, and as DFT left it. Their free energies are by ωB97M-V and the learned potential's vibrations, and are unsure by about 10 kJ/mol. ", "forms": [{"form": "[SbF(OH)₂(H₂O)]", "spin": "singlet", "shape": "seesaw", "donors": {"F": 1, "OH": 2, "H₂O": 1}, "free_energy_kJ_per_mol": 0}, {"form": "[SbF(OH)₂]", "spin": "singlet", "shape": "trigonal pyramidal", "donors": {"F": 1, "OH": 2}, "free_energy_kJ_per_mol": 2}]}, "its_clusters_with_outer_waters": [{"hydrogen_bonds_given_to_the_outer_waters": 4, "hydrogen_bonds_taken_from_them": 4, "ωB97M-V_charge_on_them_e": 0.0, "B3LYP-D4_bonds_to_the_centre_Å": {"F": [2.081], "OH": [2.002, 2.021], "H₂O": [2.451]}, "ωB97M-V_chemical_potential_less_that_with_no_outer_waters_kJ_per_mol": 12.1}], "the_first_cluster's_B3LYP-D4_atoms_Å": "Sb 0.000 0.000 0.000; F -1.137 -1.709 0.342; O -1.566 0.936 0.825; O 1.222 2.115 0.202; O 0.906 -0.349 1.772; H 1.870 -0.563 1.659; H 1.147 2.527 1.098; H -1.490 1.924 0.866; H 0.799 2.768 -0.412; O -0.274 3.866 -1.274; H 0.101 4.745 -1.436; H -0.828 3.962 -0.462; O -2.324 0.378 3.352; H -2.123 0.558 2.395; H -1.466 0.608 3.780; O -3.748 4.387 2.503; H -3.962 3.599 3.068; H -4.511 4.490 1.915; O 0.954 -0.975 5.802; H 1.886 -1.110 6.032; H 0.787 -1.581 5.037; O 0.435 -2.409 3.509; H -0.522 -2.609 3.386; H 0.577 -1.668 2.868; O -2.242 -2.373 2.751; H -1.915 -2.216 1.838; H -2.360 -1.458 3.094; O 0.800 3.326 2.658; H 0.696 2.601 3.323; H 1.424 3.963 3.036; O -1.492 3.663 1.144; H -0.750 3.703 1.786; H -2.306 3.957 1.625; O 0.297 1.050 4.011; H 0.616 0.490 4.755; H 0.558 0.546 3.197; O 3.471 -1.235 1.545; H 3.301 -2.122 1.949; H 4.113 -0.808 2.132; O -4.239 2.183 4.033; H -4.148 2.362 4.982; H -3.531 1.517 3.826; O 2.740 -3.642 2.683; H 2.581 -4.329 2.018; H 1.841 -3.358 2.981"}], "run_times": ["a search by a learned potential (OrbMol-v2, with a cheap continuum), with single points by B3LYP-D4 in C-PCM water in PySCF, 4 runs (2 to 10 atoms): 18 to 69 s each on 8 vCPUs (AMD EPYC, Intel Xeon).", "relaxation of the likeliest forms by B3LYP-D4 in C-PCM water, in PySCF, 6 runs (2 to 13 atoms): 16 to 212 s each on 4 vCPUs (AMD EPYC, Intel Xeon).", "a search by a learned potential (OrbMol-v2, with a cheap continuum), with single points and forces by B3LYP-D4 in C-PCM water in PySCF, 2 runs (12 to 13 atoms): 80 to 109 s each on 8 vCPUs (AMD EPYC).", "vibrations by B3LYP-D4 in C-PCM water, in PySCF, 7 runs (2 to 12 atoms): 5 to 258 s each on 4 vCPUs (AMD EPYC, Intel Xeon).", "def2-TZVPD single points in PySCF, in four functionals in SMD water, and in ωB97M-V also in C-PCM and a vacuum, 12 runs (2 to 12 atoms): 9 to 169 s each on 4 vCPUs (AMD EPYC, Intel Xeon).", "a search for forms with more bound waters by a learned potential (OrbMol-v2, with a cheap continuum), with single points by B3LYP-D4 in C-PCM water in PySCF, 2 runs (12 to 13 atoms): 38 to 40 s each on 8 vCPUs (AMD EPYC).", "a search of outer waters by a learned potential (OrbMol-v2, with a cheap continuum), 11 runs (38 to 48 atoms): 374 to 1,074 s each on 32 vCPUs (AMD EPYC, Intel Xeon).", "relaxation with outer waters by B3LYP-D4 in C-PCM water, in PySCF, 11 runs (38 to 48 atoms): 313 to 899 s each on 16 vCPUs (AMD EPYC, Intel Xeon).", "def2-TZVPD single points in PySCF, in three functionals in SMD water, 8 runs (42 to 48 atoms): 534 to 832 s each on 16 vCPUs (AMD EPYC, Intel Xeon).", "vibrations with outer waters by B3LYP-D4 in C-PCM water, in PySCF, 6 runs (38 to 45 atoms): 856 to 1,622 s each on 32 vCPUs (AMD EPYC, Intel Xeon).", "def2-TZVPD single points in PySCF, in three functionals in SMD water, 3 runs (38 atoms): 551 to 857 s each on 8 vCPUs (AMD EPYC, Intel Xeon)."]}